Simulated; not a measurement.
{"series": "The ions of MCl3Br2, in the gas", "what_changes": "the central atom, M", "about": "These values are gathered from the members' own records, and the series may have further members that aren't given here. A pair of members is compared in the methods that have both. The methods disagree on it if two put it in opposite orders, each by more than any stated margin, and it's otherwise too close to tell if one is within that margin. Signs are counted likewise. A percentage is null where the mean size is within the margin. Agreement between methods doesn't show that they're right.", "quantities": [{"quantity": "the vertical ionisation energy, in eV", "methods_and_checks": ["Single points in PySCF, in a triple-zeta basis with diffuse functions (quadruple zeta for CCSD(T)), on ωB97X-D3(BJ) structures, with a shared spin–orbit shift and, unless the value is vertical, zero-point energy. A member may never have been made. The check that follows covers only the members that are marked as within it. On 24 measured vertical ionisation energies of transition metals' compounds (d⁰ and d¹⁰ halides and oxides, metallocenes and two carbonyls), ωB97M-V is off by a mean of 0.22 eV (2.3%), which passes the limit of 5% that was set beforehand, as do its trends."], "members": [{"member": "TaCl3Br2", "ωB97M-V": 10.71, "PBE0-D3(BJ)": 10.34, "r²SCAN-D4": 10.09, "B2GP-PLYP-D3(BJ)": 10.62, "CCSD(T)": 10.69}, {"member": "MoCl3Br2", "note": "ωB97M-V is 0.41 eV from CCSD(T) for this value, so the main value is unsure. CCSD(T) is unsure, since its triples move it by 0.62 eV for this value.", "ωB97M-V": 9.38, "PBE0-D3(BJ)": 9.04, "r²SCAN-D4": 8.68, "B2GP-PLYP-D3(BJ)": 8.64, "CCSD(T)": 8.97}, {"member": "WCl3Br2", "ωB97M-V": 8.8, "PBE0-D3(BJ)": 8.48, "r²SCAN-D4": 8.21, "B2GP-PLYP-D3(BJ)": 8.24, "CCSD(T)": 8.48}], "agreement": {"margin": 0.05, "all methods": {"on_each_member's_sign": {"agree": 3, "disagree": 0}, "on_each_pair's_order": {"agree": 3, "disagree": 0}}, "PBE0-D3(BJ) against ωB97M-V": {"on_each_member's_sign": {"agree": 3, "disagree": 0}, "on_each_pair's_order": {"agree": 3, "disagree": 0}, "mean_difference": -0.343, "mean_absolute_difference_as_percent_of_the_mean_size": 3.6, "mean_absolute_difference_in_changes_between_members_as_percent_of_their_mean_size": 2.6}, "r²SCAN-D4 against ωB97M-V": {"on_each_member's_sign": {"agree": 3, "disagree": 0}, "on_each_pair's_order": {"agree": 3, "disagree": 0}, "mean_difference": -0.637, "mean_absolute_difference_as_percent_of_the_mean_size": 6.6, "mean_absolute_difference_in_changes_between_members_as_percent_of_their_mean_size": 5.8}, "B2GP-PLYP-D3(BJ) against ωB97M-V": {"on_each_member's_sign": {"agree": 3, "disagree": 0}, "on_each_pair's_order": {"agree": 3, "disagree": 0}, "mean_difference": -0.463, "mean_absolute_difference_as_percent_of_the_mean_size": 4.8, "mean_absolute_difference_in_changes_between_members_as_percent_of_their_mean_size": 34.0}, "CCSD(T) against ωB97M-V": {"on_each_member's_sign": {"agree": 3, "disagree": 0}, "on_each_pair's_order": {"agree": 3, "disagree": 0}, "mean_difference": -0.25, "mean_absolute_difference_as_percent_of_the_mean_size": 2.6, "mean_absolute_difference_in_changes_between_members_as_percent_of_their_mean_size": 20.4}}}, {"quantity": "the adiabatic ionisation energy, in eV", "methods_and_checks": ["Single points in PySCF, in a triple-zeta basis with diffuse functions (quadruple zeta for CCSD(T)), on ωB97X-D3(BJ) structures, with a shared spin–orbit shift and, unless the value is vertical, zero-point energy. A member may never have been made. Each ion has the lowest form that any start reached. Other isomers weren't searched for, and may lie lower. The check that follows covers only the members that are marked as within it. On 23 measured adiabatic ionisation energies of transition metals' compounds (small oxides, carbonyls, Cp compounds and three monofluorides), ωB97M-V is off by a mean of 0.22 eV (2.9%), which passes the limit of 5% that was set beforehand, as do its trends."], "members": [{"member": "TaCl3Br2", "note": "TaCl3Br2⁺ has 1 new Br–Br contact at a bonding distance (2.76 Å). So this value isn't comparable with an intact ion's.", "ωB97M-V": 9.5, "PBE0-D3(BJ)": 9.37, "r²SCAN-D4": 9.36, "B2GP-PLYP-D3(BJ)": 9.48, "CCSD(T)": 9.55}, {"member": "MoCl3Br2", "note": "The triplet of MoCl3Br2⁺ lies too close to its singlet to be sure of its spin.", "ωB97M-V": 9.29, "PBE0-D3(BJ)": 8.97, "r²SCAN-D4": 8.7, "B2GP-PLYP-D3(BJ)": 8.65, "CCSD(T)": 8.97}, {"member": "WCl3Br2", "ωB97M-V": 8.67, "PBE0-D3(BJ)": 8.36, "r²SCAN-D4": 8.15, "B2GP-PLYP-D3(BJ)": 8.19, "CCSD(T)": 8.44}], "agreement": {"margin": 0.05, "all methods": {"on_each_member's_sign": {"agree": 3, "disagree": 0}, "on_each_pair's_order": {"agree": 3, "disagree": 0}}, "PBE0-D3(BJ) against ωB97M-V": {"on_each_member's_sign": {"agree": 3, "disagree": 0}, "on_each_pair's_order": {"agree": 3, "disagree": 0}, "mean_difference": -0.253, "mean_absolute_difference_as_percent_of_the_mean_size": 2.8, "mean_absolute_difference_in_changes_between_members_as_percent_of_their_mean_size": 22.9}, "r²SCAN-D4 against ωB97M-V": {"on_each_member's_sign": {"agree": 3, "disagree": 0}, "on_each_pair's_order": {"agree": 3, "disagree": 0}, "mean_difference": -0.417, "mean_absolute_difference_as_percent_of_the_mean_size": 4.6, "mean_absolute_difference_in_changes_between_members_as_percent_of_their_mean_size": 54.2}, "B2GP-PLYP-D3(BJ) against ωB97M-V": {"on_each_member's_sign": {"agree": 3, "disagree": 0}, "on_each_pair's_order": {"agree": 3, "disagree": 0}, "mean_difference": -0.38, "mean_absolute_difference_as_percent_of_the_mean_size": 4.2, "mean_absolute_difference_in_changes_between_members_as_percent_of_their_mean_size": 74.7}, "CCSD(T) against ωB97M-V": {"on_each_member's_sign": {"agree": 3, "disagree": 0}, "on_each_pair's_order": {"agree": 3, "disagree": 0}, "mean_difference": -0.167, "mean_absolute_difference_as_percent_of_the_mean_size": 2.2, "mean_absolute_difference_in_changes_between_members_as_percent_of_their_mean_size": 44.6}}}, {"quantity": "the adiabatic electron affinity, in eV", "methods_and_checks": ["Single points in PySCF, in a triple-zeta basis with diffuse functions (quadruple zeta for CCSD(T)), on ωB97X-D3(BJ) structures, with a shared spin–orbit shift and, unless the value is vertical, zero-point energy. A member may never have been made. Each ion has the lowest form that any start reached. Other isomers weren't searched for, and may lie lower. The check that follows covers only the members that are marked as within it. On 36 measured adiabatic electron affinities of transition metals' compounds (mostly oxides and carbonyls, with only two halides), ωB97M-V is off by a mean of 0.20 eV (9.8%), which passes the limit of 12% that was set beforehand, as do its trends."], "members": [{"member": "TaCl3Br2", "ωB97M-V": 2.85, "PBE0-D3(BJ)": 2.59, "r²SCAN-D4": 2.44, "B2GP-PLYP-D3(BJ)": 2.53, "CCSD(T)": 2.7}, {"member": "MoCl3Br2", "ωB97M-V": 4.46, "PBE0-D3(BJ)": 4.16, "r²SCAN-D4": 3.96, "B2GP-PLYP-D3(BJ)": 3.97, "CCSD(T)": 4.23}, {"member": "WCl3Br2", "ωB97M-V": 3.7, "PBE0-D3(BJ)": 3.41, "r²SCAN-D4": 3.24, "B2GP-PLYP-D3(BJ)": 3.33, "CCSD(T)": 3.56}], "agreement": {"margin": 0.05, "all methods": {"on_each_member's_sign": {"agree": 3, "disagree": 0}, "on_each_pair's_order": {"agree": 3, "disagree": 0}}, "PBE0-D3(BJ) against ωB97M-V": {"on_each_member's_sign": {"agree": 3, "disagree": 0}, "on_each_pair's_order": {"agree": 3, "disagree": 0}, "mean_difference": -0.283, "mean_absolute_difference_as_percent_of_the_mean_size": 7.7, "mean_absolute_difference_in_changes_between_members_as_percent_of_their_mean_size": 2.5}, "r²SCAN-D4 against ωB97M-V": {"on_each_member's_sign": {"agree": 3, "disagree": 0}, "on_each_pair's_order": {"agree": 3, "disagree": 0}, "mean_difference": -0.457, "mean_absolute_difference_as_percent_of_the_mean_size": 12.4, "mean_absolute_difference_in_changes_between_members_as_percent_of_their_mean_size": 5.6}, "B2GP-PLYP-D3(BJ) against ωB97M-V": {"on_each_member's_sign": {"agree": 3, "disagree": 0}, "on_each_pair's_order": {"agree": 3, "disagree": 0}, "mean_difference": -0.393, "mean_absolute_difference_as_percent_of_the_mean_size": 10.7, "mean_absolute_difference_in_changes_between_members_as_percent_of_their_mean_size": 10.6}, "CCSD(T) against ωB97M-V": {"on_each_member's_sign": {"agree": 3, "disagree": 0}, "on_each_pair's_order": {"agree": 3, "disagree": 0}, "mean_difference": -0.173, "mean_absolute_difference_as_percent_of_the_mean_size": 4.7, "mean_absolute_difference_in_changes_between_members_as_percent_of_their_mean_size": 5.6}}}, {"quantity": "the peak of the total cross section for ionisation by electrons, in Å²", "methods_and_checks": ["The binary-encounter-Bethe (BEB) model, on PySCF's Hartree–Fock orbitals with its threshold moved to DFT's ionisation energy, or on G₀W₀'s levels from ωB97X-D3(BJ). Both have core potentials beyond Ne. On 1 measured peak cross section of a transition metal's compound, BEB on Hartree–Fock's levels is off by 0.30 Å² (2.0%), but that is too few to judge."], "members": [{"member": "TaCl3Br2", "BEB on Hartree–Fock's levels": 19.7, "BEB on G₀W₀'s levels": 22.9}, {"member": "MoCl3Br2", "BEB on Hartree–Fock's levels": 20.1, "BEB on G₀W₀'s levels": 23.8}, {"member": "WCl3Br2", "BEB on Hartree–Fock's levels": 20.2, "BEB on G₀W₀'s levels": 23.8}], "agreement": {"BEB on G₀W₀'s levels against BEB on Hartree–Fock's levels": {"on_each_member's_sign": {"agree": 3, "disagree": 0}, "on_each_pair's_order": {"agree": 2, "disagree": 0, "too_close_to_tell": 1}, "mean_difference": 3.5, "mean_absolute_difference_as_percent_of_the_mean_size": 17.5, "mean_absolute_difference_in_changes_between_members_as_percent_of_their_mean_size": 100.0}}}, {"quantity": "the mean static electronic polarisability, in Å³", "methods_and_checks": ["ωB97M-V without its VV10 term, in PySCF, with all electrons in x2c-TZVPPall and diffuse functions. The polarisability is the electronic part alone, from the dipole in small static fields. The check that follows covers only the members that are marked as within it. On 16 measured polarisabilities (of hydrides, halides, three metallocenes and OsO4), ωB97M-V is off by a mean of 0.31 Å³ (3.6%), which passes the limit of 6% that was set beforehand, as do its trends."], "members": [{"member": "TaCl3Br2", "ωB97M-V": 19.5}, {"member": "MoCl3Br2", "ωB97M-V": 20.5}, {"member": "WCl3Br2", "ωB97M-V": 20.5}]}]}